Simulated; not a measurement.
{"fragment": "SiH3", "formula": "SiH3", "covered_by": "acac*, 4 in the cell, or 2.3 a nm²", "abbreviations": {"acac": "acetylacetonate, C5H7O2"}, "face": "Mo(110)", "about": "Part of a network of reactions for the thermal atomic layer deposition of Mo on itself. The slab was cut from the crystal at rev-vdW-DF2's lattice (a = 3.149 Å), and is 6.7 Å thick, with its lowest 50% of atoms held. In rev-vdW-DF2's tests of this slab with Cl, CO and an adatom, a finer k-mesh than the energies' moved an energy of adsorption by up to 0.03 eV (1.5%), a wider cell (where the site was the same) by 0.02 eV (0.8%), and more held layers by 0.02 eV (0.9%), where the percentages are of those energies' mean size. ", "method": "Plane-wave PAW DFT in our DFT code. rev-vdW-DF2 made the structures and vibrations, from starts that learned potentials proposed, and r²SCAN+rVV10, optB88-vdW and RPBE are single points on those structures. optB88-vdW is close kin to rev-vdW-DF2, so their agreement shows little. RPBE has no dispersion, so it binds large fragments too weakly, to the slab and to each other. A star marks what is adsorbed. Energies are electronic, with no zero-point energy unless they say so. PET-MAD ran with D3 dispersion. The slab is Mo100, with its lowest 50 atoms held, in a cell of 1.75 nm² by 25 Å, with a dipole correction. Its k-mesh is 2×2 shifted for structures and 3×3 for energies, which are extrapolated from a Gaussian smearing of 0.2 eV. Each energy had a search for lower electronic states. rev-vdW-DF2's also tested for a magnet, and the other methods have spin only where it found one. In a bond or a structure the slab's atoms are marked (s) and the layer's (l), and z is from the slab's highest atom under the layer alone. Atoms count as bonded within 1.22 times the sum of their covalent radii plus 0.1 Å, and hollows of different stacking aren't told apart. Wavenumbers are with the slab held still, so by the reduced mass the stretch of a bond to one of its atoms is too low, by up to about half where that atom is much the lighter. The layer is held still too, so the stretch of a heavy atom's bond to one of its light atoms can be several times too low. The layer's copies are spectators, and whatever the equation names is added to them. Every structure has that same count, which stay whole on the slab but are arranged anew, and its energy is taken against the layer alone, as its own search arranged it, which needn't be the lowest way. What is added can squeeze the spectators into the rest of a small cell, which can cost more than on a wide face at this coverage. Only a metal atom that is added, bare or in a complex, may bond to spectators, and not if one of its ligands is their like. Any other bond to one counts as another species, and so as another step. Whether such a layer would form, or last at a process's temperature, isn't tested here.", "the_layer_alone_in_rev-vdW-DF2": {"copies_by_their_bonds": {"C to 1 Mo (×2); C to 2 Mo; O to 2 Mo (×2)": 3, "C to 2 Mo (×3); O to 2 Mo; O to 3 Mo": 1}}, "known_errors": ["Against 9 binding energies of H, O and small molecules on Ru, Rh and Ir, derived from measurements, the mean absolute error was 0.33 eV (29% of the mean size) in rev-vdW-DF2, 0.49 (43%) in r²SCAN+rVV10, 0.33 (29%) in optB88-vdW and 0.29 (25%) in RPBE. In rev-vdW-DF2, all of them were too strong. RPBE's error is mostly that of NH₃ and two alkanes, which it binds too weakly or not at all. In rev-vdW-DF2, 7 differences between them of over 0.2 eV (0.61 on average) were 25% off, and 100% had the right sign. So rev-vdW-DF2 missed our pass mark (0.2 eV and 25%, with differences under 50% off and 85% right in sign). Trends between faces are barely tested. No measured case had a halogen, a precursor or a large ligand, or was on Mo or a compound.", "That check is of clean faces. Among spectators only two values were checked, water's binding among O on Ru and CO's barrier to burning among O on Rh (with 0.44 of a layer, against the measured 0.5), and the mean absolute error was 0.18 eV (20% of the mean size) in rev-vdW-DF2, 0.33 (37%) in r²SCAN+rVV10, 0.18 (21%) in optB88-vdW and 0.27 (30%) in RPBE. These are too few for a pass.", "A lower arrangement may exist. A fragment that is no step's reactant has seldom had such a start.", "Of 161 random states and tops on covered faces, a search twice as long from another seed found one lower by over 0.1 eV for 29 (18%), by 1.12 eV at most, and only a higher one for 25. It found one for 1 of the 2 that had none.", "In 14 random cases with no spin in the narrower cells, VASP's r²SCAN+rVV10 gave the saddles' heights over their two ends within 0.008 eV of this program's on average (1.0% of their mean size), and 0.04 eV at worst."], "search": "The learned potential PET-MAD relaxed 73 starts, and then 32 changes to the lowest. Some were set aside, as it broke up (26 starts); a spectator broke up (7 starts); it bonded to a spectator (3 starts). Another learned potential relaxed the lowest again. DFT relaxed 4 of the proposed structures.", "reaction": "SiH4(g) → SiH3* + 0.5 H2(g)", "its_energy_eV": {"covered": {"rev-vdW-DF2": -1.92, "r²SCAN+rVV10": -2.22, "optB88-vdW": -1.66, "RPBE": -1.08, "range": "1.14 eV, 66% of their mean size (0.56 eV without RPBE)", "signs": "agree"}, "clean": {"rev-vdW-DF2": -2.11, "r²SCAN+rVV10": -2.36, "optB88-vdW": -1.95, "RPBE": -1.61}}, "rise_from_the_clean_face_eV": {"rev-vdW-DF2": 0.19, "r²SCAN+rVV10": 0.14, "optB88-vdW": 0.29, "RPBE": 0.53, "range": "0.39 eV, 136% of their mean size (0.15 eV without RPBE)", "signs": "agree"}, "in_rev-vdW-DF2": {"bonded": "Si to 3 Mo; H to 1 Mo (×2)", "bonded_on_the_clean_face": "Si to 3 Mo; H to 1 Mo (×2)", "bonds_to_the_slab_Å": {"Si1–Mo(s)": [2.49, 2.54, 2.6], "H2–Mo(s)": [1.86], "H3–Mo(s)": [1.85]}, "own_bonds_Å": {"Si1–H2": 1.73, "Si1–H3": 1.71, "Si1–H4": 1.51}, "bader_charge_e": -0.59, "bader_charges_e": {"Si1": 1.11, "H2": -0.52, "H3": -0.54, "H4": -0.63}, "work_function_eV": {"the_layer_alone": 3.74, "with_it": 3.71}, "wavenumbers_cm-1": "183 214 325 406 517 570 601 999 1095 1425 1479 2054", "to_the_nearest_spectators_Å": ["H3–H(l) 2.76", "Si1–H(l) 3.08", "Si1–H(l) 3.15"], "structure_Å": "Si1 0.00 0.00 1.75; H2 -1.45 0.94 1.79; H3 -0.72 -1.55 1.72; H4 0.11 -0.03 3.25; Mo(s) -0.58 -1.62 -0.12; Mo(s) -1.53 1.06 -0.06; Mo(s) 1.26 0.95 -0.17; H(l) 0.58 -3.69 2.89; H(l) 0.13 2.81 3.01; H(l) -2.94 -0.53 2.73"}, "notes": ["Some of the clean face's values are from a cell of another width."], "run_times": ["a search for a fragment's layers with the learned potential PET-MAD (212 atoms): 4,289 s on 16 vCPUs (AMD EPYC).", "anneals by molecular dynamics, and relaxations with a learned potential, and not DFT (156 atoms): 136 s on one shared H100.", "relaxations with a learned potential, and not DFT, 2 runs (156 to 160 atoms): 1 to 3 s each on one shared H100.", "rev-vdW-DF2 relaxation of a slab in our DFT code, 8 runs (156 to 160 atoms): 312 to 811 s each on 16 vCPUs (AMD EPYC, Intel Xeon).", "a run of our DFT code that needed more memory, 4 runs (156 to 160 atoms): 303 to 399 s each on 16 vCPUs (AMD EPYC, Intel Xeon).", "rev-vdW-DF2 single point on a slab in our DFT code, with a search for lower electronic states, 4 runs (156 to 160 atoms): 266 to 485 s each on 32 vCPUs (AMD EPYC, Intel Xeon).", "a search for a fragment's poses with the learned potential PET-MAD (104 atoms): 126 s on 16 vCPUs (Intel Xeon).", "a search for a fragment's poses among spectators with the learned potential PET-MAD (160 atoms): 1,102 s on 16 vCPUs (AMD EPYC).", "r²SCAN+rVV10 single point on a slab in our DFT code, with a search for lower electronic states, 2 runs (156 to 160 atoms): 420 to 482 s each on 16 vCPUs (AMD EPYC, Intel Xeon).", "optB88-vdW single point on a slab in our DFT code, with a search for lower electronic states, 2 runs (156 to 160 atoms): 150 to 179 s each on 16 vCPUs (AMD EPYC).", "RPBE single point on a slab in our DFT code, with a search for lower electronic states, 2 runs (156 to 160 atoms): 112 to 149 s each on 16 vCPUs (AMD EPYC, Intel Xeon).", "rev-vdW-DF2 single point on a slab in our DFT code, with a search for lower electronic states (156 atoms): 78 s on 16 vCPUs (AMD EPYC).", "rev-vdW-DF2 force constants of an adsorbate by finite differences in our DFT code (160 atoms): 1,288 s on 16 vCPUs (Intel Xeon)."]}